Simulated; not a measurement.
{"step": "O–H → H on another O, sought towards the channel's middle, in a cell of charge +1", "site": "one of the stack's own O atoms", "place": "6.6 Å into the amorphous InGaZn₄O₇ from interface 2, amorphous InGaZn₄O₇ over amorphous HfO₂", "stack": "amorphous HfO₂ on amorphous InGaZn₄O₇", "series": ["a proton's hop in amorphous InGaZn₄O₇, towards the channel's middle, in a stack of amorphous HfO₂ on amorphous InGaZn₄O₇, by its depth at interface 2, amorphous InGaZn₄O₇ over amorphous HfO₂"], "model": "The clean cell has 263 atoms and is 11.0 × 11.0 Å in the plane. It repeats 14 Å of amorphous InGaZn₄O₇ and 12 Å of amorphous HfO₂, with no vacuum. The periodic stack has 14 Å of amorphous InGaZn₄O₇ and 12 Å of amorphous HfO₂, with two abrupt interfaces and no hydrogen. Both glasses were melted and quenched together, with walls to keep their cations from mixing, on the learned potential NEP89, and then annealed on the learned potential PET-MAD, while a restraint kept the layers from polarising along the normal. This one was chosen from 10 that r²SCAN relaxed, by their energies, gaps, built-in fields and odd coordinations. r²SCAN aged it by keeping whichever of 560 local disturbances lowered it, and relaxed its atoms and its period at a fixed area. It is one model of many possible local structures.", "method": "Plane-wave PAW DFT in our DFT code, with waves that fade out about a cutoff of 510 eV and end at 561, the one k-point (¼, ¼, ¼) and 0.01 eV of Gaussian smearing. A model of springs sketched routes for this step, with its possible partners and the sides from which they meet. A learned potential followed those, and proposed 3 routes. The meta-GGA r²SCAN took a single point at each one's top, and relaxed the ends of the lowest 2, with all atoms free in a fixed lattice. It ran a climbing-image nudged elastic band of five inner images on 1 of them. The screened hybrid HSE06 then relaxed that route's ends and band again. The values in the double range-separated hybrid HISS are single points on HSE06's structures. A charge's periodic images are removed by this study's own solution of Komsa and Pasquarello's model for layered dielectrics. A band edge is the bulk's in the same functional, lined up by the potential in its layer. Every functional's start, top and end were solved with a search for lower electronic states. This is one step at one site of one model, and another mechanism can be lower. The energies have no vibrations, tunnelling or temperature.", "known_errors": "Against 10 measured activation energies of H₂'s reaction with dangling bonds and of the H's loss, with zero-point terms, HSE06 was 0.35 eV off on average (16% of their size). That missed our marks, but beat predicting no change between like cases. The others' mean misses were: HISS 0.36 eV (17%), r²SCAN 0.39 eV (18%). At the Si and Ge of a channel, its barriers counted from H₂ in the gas were on average 0.33 eV too low (21%), and its energies to free an H atom 0.48 eV too high (18%). Some of the measured barriers count from H₂ dissolved in the oxide, which could move that first error by 0.1 eV (6%) either way. Those are all in Si, SiGe, SiC or SiO₂, and no other material's, passivant's or step's energy was checked. In 162 cases drawn at random, a wider search from another seed found a top over 0.1 eV lower in r²SCAN for 11, by up to 1.05 eV (65% of its barrier). In 124 cases, VASP's r²SCAN barrier on the same structures differed by 0.01 eV on average (0.9%).", "conventions": "The reaction energy is the end's less the start's. Each is this route's own local minimum, with the reactants or the products side by side, and their lowest form can lie well under it. Atoms keep their numbers in the clean stack, but for added ones and the site's own H, which follow those, and z runs across the layers. Each near atom is given in one periodic image, so a bond may cross the cell's edge. An IAO charge is an atom's charge in our DFT code's intrinsic atomic orbitals. This thin cell's gap is wider than the bulk's, so it can hold a carrier on atoms that it would leave in a thick layer.", "bonds_in_HSE06": {"broken": ["O102–H264"], "formed": ["Zn47–O102", "O100–H264"]}, "barrier_eV": {"HSE06": 0.18, "HISS": 0.26, "r²SCAN": 0.15}, "reverse_barrier_eV": {"HSE06": 0.45, "HISS": 0.49, "r²SCAN": 0.42}, "reaction_energy_eV": {"HSE06": -0.27, "HISS": -0.23, "r²SCAN": -0.27}, "agreement_of_the_functionals": {"spread_of_the_barrier": "0.11 eV, or 61% of HSE06's barrier", "all_give_the_reaction_energy_one_sign": true}, "paths": {"HSE06": {"distance_along_it_angstrom": [0.0, 0.66, 1.06, 1.44, 1.83, 2.21, 2.58], "uncorrected_energy_eV": [0.0, 0.18, -0.07, -0.18, -0.22, -0.25, -0.27], "lengths_angstrom": {"Zn47–O102": [2.88, 2.67, 2.7, 2.55, 2.33, 2.24, 2.18], "O100–H264": [1.81, 1.26, 1.01, 0.98, 0.97, 0.97, 0.98], "O102–H264": [0.98, 1.2, 1.61, 1.8, 1.95, 2.2, 2.46]}}, "r²SCAN": {"distance_along_it_angstrom": [0.0, 0.65, 0.99, 1.37, 1.78, 2.16, 2.52], "uncorrected_energy_eV": [0.0, 0.15, -0.05, -0.18, -0.23, -0.26, -0.28], "lengths_angstrom": {"Zn47–O102": [2.89, 2.69, 2.72, 2.59, 2.35, 2.23, 2.17], "O100–H264": [1.82, 1.27, 1.03, 0.99, 0.97, 0.97, 0.98], "O102–H264": [0.99, 1.2, 1.56, 1.77, 1.92, 2.16, 2.42]}}}, "hydrogen's_vibrations_in_r²SCAN": {"moving_atoms_with_all_others_held": ["H264"], "harmonic_modes_per_cm": {"start": [818, 1046, 3128], "top": ["916i", 1232, 1536], "end": [766, 1146, 3265]}, "zero_point_energy_to_add_eV": {"barrier": {"H": -0.138, "D": -0.097}, "reverse_barrier": {"H": -0.149, "D": -0.106}, "reaction_energy": {"H": 0.012, "D": 0.008}}}, "rates": {"about": "Estimates as (kT/h) exp(−barrier/kT), with any zero-point term above, and with no entropy or tunnelling. They are for atoms that already lie as at that end, so the supply of a reactant isn't in them. A barrier under 0.15 eV has none, nor has a path with no top between its ends, or an end that is held or that lies over a dip. The isotope ratio is from the harmonic partition functions of the modes above. An error of 0.1 eV is a factor of 18 at 125 °C, and of 6 at 400 °C.", "reverse at 125 °C": {"log10_per_second": {"HSE06": 9.1, "HISS": 8.6, "r²SCAN": 9.5}, "spread_in_decades": 0.9, "rate_over_that_with_D_for_every_moving_H": 3.9}, "reverse at 400 °C": {"log10_per_second": {"HSE06": 10.9, "HISS": 10.6, "r²SCAN": 11.1}, "spread_in_decades": 0.5, "rate_over_that_with_D_for_every_moving_H": 2.4}}, "electrons_in_HSE06": {"gap of amorphous InGaZn₄O₇, eV": 2.47, "start": {"iao_charges": {"H264": 0.34, "O100": -0.95, "O102": -0.82}}, "top": {"iao_charges": {"H264": 0.32, "O100": -0.87, "O102": -0.89}}, "end": {"iao_charges": {"H264": 0.34, "O100": -0.81, "O102": -1.02}}}, "ends_in_HSE06": {"start": [{"atom": "H264", "bonds_angstrom": {"O102": 0.983}}, {"atom": "O100", "bonds_angstrom": {"Ga4": 1.893, "Zn47": 2.02, "In21": 2.162}, "bond_angles_degrees": [97.4, 121.6, 135.4]}, {"atom": "O102", "bonds_angstrom": {"H264": 0.983, "Ga5": 1.885, "Zn49": 2.171, "In19": 2.354}, "bond_angles_degrees": [81.5, 91.5, 110.0, 119.5, 119.7, 126.3]}], "end": [{"atom": "H264", "bonds_angstrom": {"O100": 0.981}}, {"atom": "O100", "bonds_angstrom": {"H264": 0.981, "Ga4": 2.002, "Zn47": 2.12, "In21": 2.282}, "bond_angles_degrees": [85.8, 93.2, 98.1, 102.4, 124.1, 133.0]}, {"atom": "O102", "bonds_angstrom": {"Ga5": 1.844, "Zn49": 2.052, "Zn47": 2.182, "In19": 2.268}, "bond_angles_degrees": [88.5, 103.8, 113.1, 114.7, 116.0, 120.8]}]}, "near_atoms_in_HSE06_angstrom": {"start": {"H264": [-0.14, -0.24, -0.37], "O102": [-0.81, -0.47, -1.05], "O100": [0.74, 0.4, 1.08], "Zn47": [1.81, -0.96, 0.04], "Zn49": [-1.87, 1.17, -0.11], "O123": [-2.32, -0.2, 1.18], "O86": [-0.65, 2.71, 0.16], "Ga4": [1.95, 1.85, 0.9], "Ga5": [-0.28, -0.57, -2.86], "In21": [-0.71, 0.33, 2.68], "O79": [2.65, 0.89, -0.66], "In19": [-2.34, -2.04, -0.2], "O204": [1.51, -0.24, -2.88], "O67": [1.6, -2.54, -1.1], "O124": [2.99, -1.73, 1.4], "O230": [-0.15, -1.49, 3.44], "Ga11": [-0.48, 3.34, 1.89], "Ga8": [0.43, 3.75, -0.91], "O222": [-1.46, 0.61, -3.67], "O98": [-1.57, 2.23, 2.81], "O143": [1.32, 3.13, 2.25], "O208": [-3.45, -1.37, -1.88], "O132": [3.46, 1.66, 2.05], "O73": [-0.59, -2.07, -3.85]}, "top, those over 0.1 Å from the start": {"H264": [0.0, 0.0, 0.0], "O102": [-0.66, -0.44, -0.9], "O100": [0.65, 0.38, 1.01], "Zn47": [1.83, -0.99, -0.08], "Ga5": [-0.28, -0.58, -2.73], "O67": [1.65, -2.59, -1.18]}, "end, those over 0.1 Å from the start": {"H264": [0.17, 1.03, 0.68], "O102": [-0.64, -0.63, -0.94], "O100": [0.75, 0.53, 1.29], "Zn47": [1.31, -1.02, -0.05], "Zn49": [-1.82, 0.9, -0.26], "O86": [-0.52, 2.51, 0.21], "Ga4": [2.12, 1.94, 0.91], "Ga5": [-0.31, -0.66, -2.75], "In21": [-0.88, 0.33, 2.87], "In19": [-2.24, -2.09, -0.24], "O67": [1.58, -2.61, -1.19], "O124": [2.74, -1.67, 1.31]}}, "run_times": ["r²SCAN relaxation in our DFT code (263 atoms): 108 s on 16 vCPUs (AMD EPYC).", "r²SCAN single point with a search for lower states in our DFT code, 4 runs (263 to 264 atoms): 173 to 307 s each on 32 vCPUs (AMD EPYC).", "sketches of the reaction's routes from a model of springs: 4 s on 2 vCPUs (AMD EPYC).", "searches for saddles and their ends with a learned potential, and not DFT (264 atoms): 25 s on one shared H100.", "r²SCAN single point in our DFT code, 3 runs (264 atoms): 103 to 127 s each on 16 vCPUs (AMD EPYC).", "r²SCAN relaxation of a reaction's end in our DFT code, 4 runs (264 atoms): 220 to 323 s each on 16 vCPUs (AMD EPYC).", "r²SCAN elastic band in our DFT code (264 atoms): 648 s on 32 vCPUs (AMD EPYC).", "HSE06 relaxation in our DFT code (263 atoms): 42 s on one H200.", "HSE06 single point with a search for lower states in our DFT code (263 atoms): 1,211 s on 32 vCPUs (AMD EPYC).", "HSE06 relaxation of a reaction's end in our DFT code, 2 runs (264 atoms): 22 to 27 s each on one H200.", "HSE06 elastic band in our DFT code (264 atoms): 124 s on one H100.", "HSE06 single point with a search for lower states in our DFT code, 2 runs (264 atoms): 64 s each on one H100.", "HSE06 single point with a search for lower states in our DFT code (264 atoms): 67 s on one H200.", "HISS single point with a search for lower states in our DFT code, 3 runs (264 atoms): 79 to 93 s each on one H200.", "HISS single point with a search for lower states in our DFT code (263 atoms): 1,617 s on 32 vCPUs (AMD EPYC).", "r²SCAN displacements of hydrogen in our DFT code, 3 runs (264 atoms): 309 to 418 s each on 16 vCPUs (AMD EPYC, Intel Xeon)."]}